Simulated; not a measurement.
{"formula": "LiAgPa2S6", "space_group": "R3", "property": "band gap", "method": {"name": "HSE06, without phonons or spin–orbit coupling, but for the values that name the coupling", "program": "dft", "known_error": "In our three tests on gaps that end in an empty f level, HSE06 without spin–orbit coupling lay 0 to 1.1 eV above the measured optical gap."}, "notes": ["HSE06's band edges were sought on its k-mesh, at points where the ground state's bands lie at or near their edges, and where its own levels pointed to a narrower gap. So a place that symmetry doesn't fix is usually taken from those bands, and is only rough.", "The change that spin–orbit coupling makes to the gap is from HSE06 made self-consistent with it.", "Coordinates of k are in the reciprocal axes of the conventional cell.", "The remaining notes are on the crystal's structure and ground state.", "Few compounds of Pa have been made, so a missing competing phase is likelier than usual."], "structure": {"cell": {"a": 6.601, "c": 18.526}, "sites": [["Li", "3a", 0, 0, 0], ["Ag", "3a", 0, 0, 0.4957], ["Pa", "3a", 0, 0, 0.1883], ["Pa", "3a", 0, 0, 0.6851], ["S", "9b", 0.013, 0.3396, 0.268], ["S", "9b", 0.0307, 0.6844, 0.7652]], "relaxed_in": "r²SCAN", "starting_structure": "a calculated one from the Alexandria database"}, "values": {"band_gap_eV": 2.07, "gap_type": "indirect", "valence_top_at": "near k = (0.34, −0.16, 0.13)", "conduction_bottom_at": "Γ", "least_direct_gap_eV": 2.17, "least_direct_gap_at": "near k = (0, 0, 0.2)", "band_gap_with_spin_orbit_eV": 1.9, "least_direct_gap_with_spin_orbit_eV": 1.97}, "ground_state": {"method": "r²SCAN", "program": "dft", "energy_above_hull_meV_per_atom": 36, "band_gap_eV": 1.35, "band_gap_with_spin_orbit_eV": 1.16, "magnetic_order": "none"}, "run_times": {"this_property": ["HSE06 single point with band energies, 2 runs (10 atoms): 46 s (16 k-points, bands at 4 k-points) and 91 s (4×4×4 k-mesh, bands at 5 k-points) on 16 vCPUs (Intel Xeon).", "HSE06+SOC single point with band energies (10 atoms, 16 k-points, bands at 4 k-points): 2.3 min on 16 vCPUs (Intel Xeon).", "Together these used 74 vCPU-minutes."]}}